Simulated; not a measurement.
{"formula": "Rh4Sb", "space_group": "I4/m", "property": "orbital make-up of the electronic states", "method": {"name": "r²SCAN, with Löwdin's projections of the states", "program": "our DFT code", "known_error": "In our tests on 61 crystals, our DFT code and VASP agreed within 0.05 eV on a centre and 1 point on a share nine times in ten, but another choice of orbitals often changes a share by 10 to 60% of itself, and typically moves a centre by 0.1 eV, or by 0.3 for an early metal's d and 0.7 for a metal's p."}, "notes": ["Our DFT code projects the states on free atoms' orbitals, made orthogonal by Löwdin's method, and our own script averages over energy, so counts and shares are approximate.", "A shell's centre is the mean energy of the middle 80% of its filled states, over all its element's atoms, and its marks are the means around their 10% and 90% points. Its count includes its share of the bonds, so a formally empty shell has one too.", "Energies are from the Fermi level, and states are counted down to −12 eV, or −17 for Sb 5s and Sb 5p. A shell may have gaps between its marks, so its centre is a mean and needn't be a level. Weight in a distant band can pull a mark far out, and the centre too.", "Densities of states are of both spins, and are converged to about 5%, except beside narrow peaks and in dips. Those at the Fermi level are averaged over about 0.1 eV, so beside a steep edge they take in its tail.", "The rest of the states lies in shells that aren't named, such as most elements' outer s, or in no orbital, as between the atoms. Most metals' empty p shells aren't projected on, so their neighbours' counts and shares take in part of that weight.", "These states are calculated without spin–orbit coupling, which would split Sb 5p."], "values": {"filled_shells": {"Rh 4d": {"electrons_per_atom": 8.3, "centre_eV": -2.87, "lower_mark_eV": -5.3, "upper_mark_eV": -0.7}, "Sb 5s": {"electrons_per_atom": 1.4, "centre_eV": -11.18, "lower_mark_eV": -11.9, "upper_mark_eV": -6.1}, "Sb 5p": {"electrons_per_atom": 3.1, "centre_eV": -5.26, "lower_mark_eV": -6.8, "upper_mark_eV": -2.0}}, "states_at_the_fermi_level_per_eV_per_atom": 1.17, "mean_states_per_eV_per_atom_in_ranges_from_the_fermi_level": {"−1.5 to 0 eV": 1.19, "−0.3 to 0 eV": 0.88, "0 to 0.3 eV": 1.4, "0 to 1.5 eV": 0.74}, "shares_at_the_fermi_level_percent": {"Rh 4d": 94, "Sb 5p": 3, "Sb 5s": 1, "the rest": 3}, "states_at_the_fermi_level_per_eV_per_atom_of_its_element": {"Rh 4d": 1.38, "Sb 5s": 0.031, "Sb 5p": 0.17}}, "structure": {"cell": {"a": 6.108, "c": 3.978}, "sites": [["Rh", "8h", 0.1938, 0.3955, 0], ["Sb", "2a", 0, 0, 0]], "relaxed_in": "r²SCAN", "starting_structure": "a calculated one from the Alexandria database"}, "ground_state": {"method": "r²SCAN", "program": "our DFT code", "energy_above_hull_meV_per_atom": 60, "magnetic_order": "none"}, "notes_on_the_results": {"notes": ["Within 1.5 eV of the Fermi level the density of states, per eV and atom and averaged over about 0.1 eV, is highest (1.79) at −1.35 eV. Within 1.5 eV of the Fermi level it is lowest (0.44) at +1.25 eV."]}, "run_times": {"this_property": ["Our DFT code, r²SCAN single point with density of states (5 atoms, 11×11×11 k-mesh, 20×20×20 k-mesh for the density of states): 17 s on 16 vCPUs (AMD EPYC)."]}}